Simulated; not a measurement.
{"title": "HF breaking the Si–C back bond of (*C)₃Si(OH), with a second HF as the proton's relay, on 4H-SiC(0001), with one OH on each top Si atom", "sort": "cleavage of a back bond", "process": "chemical etching, by neutral molecules or atoms in a vacuum, with no ions, light or solvent", "equation": "(*C)₃Si(OH) + HF(g) + HF(g) → (*C)₂SiF(OH) + *CH + HF(g)", "notation": "A star marks an atom that is bound to the rest of the solid, a dot a dangling bond, and (g) one molecule or atom in the gas.", "surface": "4H-SiC(0001), with one OH on each top Si atom.", "molecules": ["HF, hydrogen fluoride"], "series": [{"series": "A molecule breaks one of a surface atom's bonds (the etchant: HF; the surface: 4H-SiC(0001), with one OH on each top Si atom; the site: 1; the bond: to *C (a back bond); the atom's end groups: (OH); the atom's bonds to the solid: 3)", "what_changes": "the proton's relay", "here": "HF"}, {"series": "A molecule breaks one of a surface atom's bonds (the etchant: HF; the proton's relay: HF; the atom's end groups: (OH); the atom's bonds to the solid: 3; the kind of bond: one to the solid)", "what_changes": "the surface and its site, and where an atom has unlike bonds the one that breaks", "here": "4H-SiC(0001), with one OH on each top Si atom; site 1; (*C)₃Si(OH); bond to *C (a back bond)"}], "method": {"slab": "The slab was cut from the bulk crystal, with 4 bilayers and an H-capped back. The lowest bilayer and its H are held. The best arrangements from annealing with the learned potential PET-MAD-S were at most 0.01 eV lower in DFT. For this record DFT relaxed all but the 36 held atoms of the slab's 132 (Si₄₈C₄₈H₂₄O₁₂), in a periodic cell of 10.65 by 10.65 Å at 120° (0.98 nm²) that is 27.5 Å high. The cell's sides and the held atoms' places were set beforehand, with our DFT code, another plane-wave PAW code.", "dft": "Plane-wave PAW DFT in VASP 6.6.1, with a cutoff of 500 eV, the Γ point alone, Gaussian smearing of 0.01 eV and a dipole correction. Each gas is one molecule in a box, at the same cutoff. The PAW datasets are VASP's C_GW_new, F_GW_new, H_GW, O_GW_new and Si, whose projectors are applied in real space on slabs. Structures were converged on r²SCAN+rVV10's own forces, to 0.03 eV/Å unless a doubt says otherwise, by our optimiser, in which a learned potential only chooses the next point. Each energy is then a single point from a fresh start, with its total moment held at a whole number. Where a closed shell on a slab had orbitals that polarise easily, or a narrow gap, a start with opposed moments was tried too, and a triplet if that won, if the gap was narrow or, in r²SCAN+rVV10, if one atom had filled and empty levels close together. A molecule with a small gap was tried at other total moments. Other methods began from r²SCAN+rVV10's moments, and on a slab kept an open shell's total. The lowest state is given, and that search can miss a lower one. The values in HSE06-D3(BJ), rev-vdW-DF2 and RPBE are such single points on r²SCAN+rVV10's structures, and not those methods' own minima or saddles. RPBE has no dispersion term, so can put a state that dispersion binds, as it does a large adsorbed molecule, far too high. Short launches in RPBE start each run, seed its spins, and print the charges of r²SCAN+rVV10's orbitals, which they then hold still. Their energies and forces, of which VASP can warn, aren't used. HSE06's exact exchange is on VASP's coarser grid (PRECFOCK = Fast), which by an estimate puts about 1% of such cases off by 0.02 to 0.05 eV, or over 10% of a small value.", "search": "Paths were searched with the potential PET-MAD (PET-MAD-S 1.6, learned from r²SCAN without spin), with D3(BJ) added. From 3 choices of reacting atoms it relaxed 227 poses with the bonds half made, tried to climb from 39 of them to saddles, and drove the bonds from 16 other starts, and found 26 paths, repeats included. 4 of the lowest paths were then tried in DFT. The record gives one that runs downhill from the gas if there is one, and otherwise the lowest, preferring those without side reactions. Each saddle has a negative curvature in DFT, and was followed down on both sides. A lower path, or another reaction altogether, may exist. Any barrier between the gas and the path's start wasn't searched for in DFT. Beside those counts, a second search from 40 new starts, with another learned potential, offered DFT no further path. The lowest product was also sought by a second search, from new starts. Adsorbed forms were then sought again, by 236 relaxations on PET-MAD, this time also keeping those in which a proton passes to a base. DFT relaxed none of the new forms.", "clusters": "A value “on a cluster” is the slab's in HSE06-D3(BJ), plus the named method's less HSE06-D3(BJ)'s on C6H26F2O3Si6, which is cut from each structure around the reacting atoms, with H on its 21 cut bonds. A gas is its own cluster. Those runs are PySCF's, all-electron and scalar-relativistic (X2C), with density fitting and no counterpoise correction. The functionals are in x2c-TZVPPall with added diffuse functions, and the VV10 and rVV10 terms are evaluated on densities that were converged without them. Whatever the cluster leaves out, such as most of a molecule's binding by dispersion, stays the hybrid's. As a test of the cut, the change from r²SCAN+rVV10 to HSE06-D3(BJ) in the barrier differs by 0.06 eV between cluster and slab, or 2% of that value. In six steps of deposition, ωB97M-V's values on a cluster lay a mean 0.07 eV (6%) from its values on the whole slab in our DFT code, mostly binding more, and 0.19 eV (25%) for one adsorption.", "zero_point_terms": "They are harmonic, from the vibrations of 13 atoms at and around the reacting bonds, with all the others held. DFT's are from central differences of 0.03 Å, which soften the turning of an X–H, so that a free H₂'s or HF's reads up to about 200i cm⁻¹. "}, "known_errors": ["Where 17 saddles from the same search were set against experiments, mostly for small molecules on silicon and metals, r²SCAN+rVV10's energy from the gas was off by 0.38 eV on average (70% of their mean size), and too low in 16. Against seven measured activation energies of eliminations from silanes, halodisilanes and germanes in the gas, r²SCAN+rVV10 with zero-point terms was off by 0.18 eV on average (8%), and missed our mark on the changes between like reactions (0.28 eV off, or about 100% of their mean size). On those molecules ωB97M-V (7%) and CCSD(T) (5%) met our marks. The highest step of one atom's removal didn't predict the measured activation energies of eight whole etches of Si and SiO₂, and missed our mark. Three of those, all by halogens or their atoms, had a stage for which no path to a stable product was found, and the other five were off by 0.8 eV on average (about 80%). These checks, and any counts of repeated searches, are from calculations in our DFT code, another code. The quickest 26 of 28 steps that were searched afresh in both codes had the same sort of outcome, though in one a search found only a part of the path. Their r²SCAN+rVV10 barriers and other energies differed by a mean 0.018 eV (under 2%), and by at most 0.05 eV but for two reaction energies (0.13 and 0.28 eV), whose searches probably found different products. The other 2 weren't compared.", "In a random 44 steps with a whole barrier, a harder search from another seed moved that by a mean 0.04 eV (3%), and lowered no highest saddle by over 0.05 eV, but in two it found only a barrier 0.3 or 0.5 eV (5 or 48%) higher. Of eight with a partial or stray path, it lowered one by 1.05 eV (75% of those barriers' mean). Of 11 with no barrier, it gave a saddle in one. ", "Energies are electronic ones, extrapolated to no smearing, with no zero-point, thermal or entropy terms and no spin–orbit coupling. They hold for this slab and coverage, and the slab's size wasn't varied for this case.", "A lower adsorbed form may still lie nearby. "], "doubts": ["The full, ordered layer is an idealised ending. It ends on a hexagonally stacked bilayer, which is one of this polytype's two sorts of terrace."], "reacting_bonds": {"mechanism_searched": "The reacting Si atom gains F, and the C atom from which it parts gains H. The proton goes by way of a second HF, which takes it and gives up one of its own.", "site_and_mechanism": "by a relay", "bonds_to_form": ["Si85–F133", "F135–H134", "C83–H136"], "bonds_to_break": ["F133–H134", "F135–H136", "Si85–C83"]}, "outcome": "Three saddles were found on the path.", "values": [{"quantity": "barrier", "definition": "The energy of saddle 3 less that of the adsorbed complex. It's the path's largest rise from a minimum to a later saddle. The path itself starts 0.29 eV above the latter, and no barrier between those two was calculated.", "eV": {"r²SCAN+rVV10": 3.33, "HSE06-D3(BJ)": 3.52, "rev-vdW-DF2": 3.26, "RPBE": 3.56, "ωB97M-V on a cluster": 3.57}, "agreement": "The slab's 3 methods with dispersion span 0.26 eV, or 8% of r²SCAN+rVV10's value.", "zero_point_term_to_add_eV": {"r²SCAN+rVV10": -0.03}}, {"quantity": "saddle's energy from the gas", "definition": "The energy of saddle 3 less that of the reactants apart. It's negative where the saddle lies below the gas's level.", "eV": {"r²SCAN+rVV10": 2.21, "HSE06-D3(BJ)": 2.56, "rev-vdW-DF2": 2.29, "RPBE": 3.15, "ωB97M-V on a cluster": 2.59}, "agreement": "The slab's 3 methods with dispersion agree on the sign, and span 0.35 eV, or 16% of r²SCAN+rVV10's value. RPBE, without dispersion, has the same sign as r²SCAN+rVV10.", "zero_point_term_to_add_eV": {"r²SCAN+rVV10": 0.13}}, {"quantity": "reverse barrier", "definition": "The energy of saddle 3 less that of the path's end. It's the largest such rise on the way back from the path's end.", "eV": {"r²SCAN+rVV10": 1.28, "HSE06-D3(BJ)": 1.31, "rev-vdW-DF2": 1.11, "RPBE": 0.92, "ωB97M-V on a cluster": 1.41}, "agreement": "The slab's 3 methods with dispersion span 0.20 eV, or 16% of r²SCAN+rVV10's value.", "zero_point_term_to_add_eV": {"r²SCAN+rVV10": -0.06}}, {"quantity": "adsorption energy", "definition": "The energy of the adsorbed complex less that of the reactants apart. It's negative where the gas binds, before it reacts. Only places near the reacting sites were searched.", "eV": {"r²SCAN+rVV10": -1.11, "HSE06-D3(BJ)": -0.96, "rev-vdW-DF2": -0.97, "RPBE": -0.41, "ωB97M-V on a cluster": -0.98}, "agreement": "The slab's 3 methods with dispersion agree on the sign, and span 0.15 eV, or 14% of r²SCAN+rVV10's value. RPBE, without dispersion, has the same sign as r²SCAN+rVV10.", "zero_point_term_to_add_eV": {"r²SCAN+rVV10": 0.16}}, {"quantity": "reaction energy", "definition": "The energy of the products apart less that of the reactants apart. It's negative where the step releases energy. The surface after was relaxed from this path's end, and may not be in its lowest form.", "eV": {"r²SCAN+rVV10": 1.42, "HSE06-D3(BJ)": 1.64, "rev-vdW-DF2": 1.6, "RPBE": 2.38, "ωB97M-V on a cluster": 1.56}, "agreement": "The slab's 3 methods with dispersion agree on the sign, and span 0.22 eV, or 15% of r²SCAN+rVV10's value. RPBE, without dispersion, has the same sign as r²SCAN+rVV10.", "zero_point_term_to_add_eV": {"r²SCAN+rVV10": 0.11}}, {"quantity": "reaction energy to the lowest product found", "definition": "The same equation's energy, to the lowest product of a separate search over sites and conformers, which a learned potential proposed and DFT relaxed. No path to that product was calculated. This case's series take this value. Its route or site: by a relay. In it C82 is bonded to H136, Si70, Si94 and Si96; Si85 is bonded to F133, O109, C73 and C83; F133 is bonded to Si85; H136 is bonded to C82.", "eV": {"r²SCAN+rVV10": 1.32, "HSE06-D3(BJ)": 1.54, "rev-vdW-DF2": 1.48, "RPBE": 2.23}, "agreement": "The slab's 3 methods with dispersion agree on the sign, and span 0.22 eV, or 17% of r²SCAN+rVV10's value. RPBE, without dispersion, has the same sign as r²SCAN+rVV10."}, {"quantity": "reaction energy before anything leaves", "definition": "The energy of the path's end less that of the reactants apart.", "eV": {"r²SCAN+rVV10": 0.93, "HSE06-D3(BJ)": 1.25, "rev-vdW-DF2": 1.18, "RPBE": 2.23, "ωB97M-V on a cluster": 1.18}, "agreement": "The slab's 3 methods with dispersion agree on the sign, and span 0.32 eV, or 34% of r²SCAN+rVV10's value. RPBE, without dispersion, has the same sign as r²SCAN+rVV10.", "zero_point_term_to_add_eV": {"r²SCAN+rVV10": 0.19}}, {"quantity": "desorption energy of what leaves", "definition": "The energy of the products apart less that of the path's end. It includes the surface's relaxation afterwards, and no barrier to it was searched for.", "eV": {"r²SCAN+rVV10": 0.49, "HSE06-D3(BJ)": 0.39, "rev-vdW-DF2": 0.42, "RPBE": 0.15, "ωB97M-V on a cluster": 0.39}, "agreement": "The slab's 3 methods with dispersion agree on the sign, and span 0.10 eV, or 20% of r²SCAN+rVV10's value. RPBE, without dispersion, has the same sign as r²SCAN+rVV10.", "zero_point_term_to_add_eV": {"r²SCAN+rVV10": -0.08}}], "rate_constants": {"about": "log₁₀ of rates in s⁻¹ over one saddle at one site, by harmonic transition-state theory. Each takes its method's energies, and r²SCAN+rVV10's quantum vibrations of the atoms that the zero-point terms cover, with those under 50 cm⁻¹ raised to that. The spread is that of the methods with dispersion. It isn't the whole error, since tunnelling, other paths, anharmonic motion and the other atoms' entropy are left out. None is given where a barrier is too low for the theory, or from a molecule that the method binds by under 3kT. They haven't been checked against measurements, and aren't rates of growth or etching.", "tables": [{"of": "From the adsorbed complex over saddle 3. The molecule can desorb instead, so this doesn't rank gases by how readily they react.", "rates": [{"celsius": 25, "log10_per_second": {"r²SCAN+rVV10": -43.5, "HSE06-D3(BJ)": -46.8, "rev-vdW-DF2": -42.4, "RPBE": -47.5, "ωB97M-V on a cluster": -47.6}, "spread_in_decades": 5.2}, {"celsius": 250, "log10_per_second": {"r²SCAN+rVV10": -19.5, "HSE06-D3(BJ)": -21.3, "rev-vdW-DF2": -18.9, "RPBE": -21.8, "ωB97M-V on a cluster": -21.8}, "spread_in_decades": 2.9}, {"celsius": 600, "log10_per_second": {"r²SCAN+rVV10": -6.7, "HSE06-D3(BJ)": -7.8, "rev-vdW-DF2": -6.4, "RPBE": -8.1, "ωB97M-V on a cluster": -8.1}, "spread_in_decades": 1.7}]}, {"of": "Backwards from the path's end over saddle 3. The molecule can desorb instead, so this doesn't rank gases by how readily they react.", "rates": [{"celsius": 25, "log10_per_second": {"r²SCAN+rVV10": -7.8, "HSE06-D3(BJ)": -8.2, "rev-vdW-DF2": -4.8, "RPBE": null, "ωB97M-V on a cluster": -10.0}, "spread_in_decades": 5.2}, {"celsius": 250, "log10_per_second": {"r²SCAN+rVV10": 1.3, "HSE06-D3(BJ)": 1.1, "rev-vdW-DF2": 3.0, "RPBE": null, "ωB97M-V on a cluster": 0.1}, "spread_in_decades": 2.9}, {"celsius": 600, "log10_per_second": {"r²SCAN+rVV10": 6.2, "HSE06-D3(BJ)": 6.1, "rev-vdW-DF2": 7.2, "RPBE": null, "ωB97M-V on a cluster": 5.5}, "spread_in_decades": 1.7}]}]}, "notes": ["Where two minima follow each other on the path, the saddle between them wasn't located. They can differ in conformation or in bonding."], "states": {"about": "All of these are r²SCAN+rVV10's, unless a key names another method. An atom's number is its place in the cell, and a bonded neighbour is any atom within about 1.3 times the sum of the covalent radii, which at a saddle can be a mere contact. Energies count from the surface before the step, with any arriving gas far away. An imaginary wavenumber is from DFT's curvature along a direction that the optimiser's model gave, so its size is roughly a lower limit. Stiff vibrations are the harmonic ones above 1300 cm⁻¹, of the atoms around the reacting bonds alone. A slab's gap and edges are those of the whole thin slab at its k-points, surface states and underside included, so they aren't the material's own. Where a molecule has no bound empty level, its LUMO is a state of its box. The dipole is the whole cell's, and is positive where its positive end is on top. Bader's charges are from VASP's smooth valence density, in basins that critic2 found, and in tests lay up to 0.23 e from those of our DFT code (about 6% of Si's, and 10% of H's). ", "in_order": [{"state": "the surface before the step", "is": "a minimum", "lengths_Å": {"Si85–C83": 1.88}, "stiff_vibrations_per_cm": [3648], "bonded_neighbours_Å": {"C83": "Si95 1.87, Si85 1.88, Si86 1.88, Si71 1.89", "Si85": "O109 1.65, C73 1.87, C83 1.88, C82 1.88"}, "bader_charges_e": {"C83": -2.77, "Si85": 2.89}, "gap_eV": {"r²SCAN+rVV10": 2.78, "HSE06-D3(BJ)": 3.38}, "band_edges_from_the_vacuum_eV": {"r²SCAN+rVV10": {"highest_filled": -5.79, "lowest_empty": -3.01}, "HSE06-D3(BJ)": {"highest_filled": -6.29, "lowest_empty": -2.91}}, "dipole_e_Å": -0.86}, {"state": "the first arriving gas", "is": "a molecule of HF", "lengths_Å": {"F133–H134": 0.92}, "stiff_vibrations_per_cm": [4055], "bonded_neighbours_Å": {"F133": "H134 0.92", "H134": "F133 0.92"}, "bader_charges_e": {"F133": -0.77, "H134": 0.77}, "homo_lumo_gap_eV": {"r²SCAN+rVV10": 9.72, "HSE06-D3(BJ)": 10.73}}, {"state": "the second arriving gas", "is": "a molecule of HF", "lengths_Å": {"F135–H136": 0.92}, "stiff_vibrations_per_cm": [4055], "bonded_neighbours_Å": {"F135": "H136 0.92", "H136": "F135 0.92"}, "bader_charges_e": {"F135": -0.77, "H136": 0.77}, "homo_lumo_gap_eV": {"r²SCAN+rVV10": 9.72, "HSE06-D3(BJ)": 10.73}}, {"state": "the adsorbed complex", "is": "a minimum off the path, the lowest that was found with the gas whole, which may lie at another site", "energy_eV": -1.11, "lengths_Å": {"F135–H134": 3.19, "F133–H134": 0.98, "F135–H136": 0.95, "H134–O127": 1.5, "F135–H116": 1.72}, "stiff_vibrations_per_cm": [2905, 3464, 3714], "bonded_neighbours_Å": {"H116": "O115 0.98", "O127": "H128 0.98, Si94 1.67", "F133": "H134 0.98", "H134": "F133 0.98", "F135": "H136 0.95", "H136": "F135 0.95"}, "bader_charges_e": {"H116": 0.7, "O127": -1.49, "F133": -0.8, "H134": 0.77, "F135": -0.81, "H136": 0.79, "sum over the atoms from the gas": -0.05}, "gap_eV": {"r²SCAN+rVV10": 2.77, "HSE06-D3(BJ)": 3.38}, "dipole_e_Å": -1.17}, {"state": "the path's start", "is": "a minimum", "energy_eV": -0.82, "lengths_Å": {"Si85–F133": 4.2, "F135–H134": 3.45, "C83–H136": 3.5, "F133–H134": 0.96, "F135–H136": 0.97, "Si85–C83": 1.89}}, {"state": "saddle 1", "is": "a saddle", "energy_eV": 2.1, "lengths_Å": {"Si85–F133": 4.2, "F135–H134": 3.24, "C83–H136": 1.28, "F133–H134": 0.96, "F135–H136": 1.46, "Si85–C83": 1.95}, "angles_deg": {"H134–F133–Si85": 57, "C83–Si85–F133": 109, "F133–H134–F135": 95, "H136–F135–H134": 100, "F135–H136–C83": 179, "Si85–C83–H136": 79}, "imaginary_wavenumber_per_cm": 498, "stiff_vibrations_per_cm": [3203, 3304], "bonded_neighbours_Å": {"C83": "H136 1.28, Si95 1.94, Si86 1.94, Si85 1.95, Si71 2.22", "Si85": "O109 1.64, C82 1.85, C73 1.85, C83 1.95", "F133": "H134 0.96", "H134": "F133 0.96", "F135": "none", "H136": "C83 1.28"}, "bader_charges_e": {"C83": -2.46, "Si85": 2.89, "F133": -0.8, "H134": 0.77, "F135": -0.75, "H136": 0.39}, "gap_eV": {"r²SCAN+rVV10": 2.7, "HSE06-D3(BJ)": 3.31}, "dipole_e_Å": -1.54}, {"state": "intermediate 1", "is": "a minimum", "energy_eV": 1.86, "lengths_Å": {"Si85–F133": 4.2, "F135–H134": 3.29, "C83–H136": 1.12, "F133–H134": 0.96, "F135–H136": 2.45, "Si85–C83": 2.06}, "other_bonds_since_the_reactants": "Si85–H136 formed"}, {"state": "intermediate 2", "is": "a minimum", "energy_eV": 1.57, "lengths_Å": {"Si85–F133": 4.27, "F135–H134": 1.42, "C83–H136": 1.13, "F133–H134": 0.99, "F135–H136": 3.11, "Si85–C83": 2.01}, "other_bonds_since_the_reactants": "Si85–H136 and Si95–H136 formed"}, {"state": "saddle 2", "is": "a saddle", "energy_eV": 1.75, "lengths_Å": {"Si85–F133": 4.06, "F135–H134": 1.33, "C83–H136": 1.14, "F133–H134": 1.02, "F135–H136": 3.49, "Si85–C83": 2.04}, "angles_deg": {"H134–F133–Si85": 73, "C83–Si85–F133": 132, "F133–H134–F135": 167, "H136–F135–H134": 112, "F135–H136–C83": 148, "Si85–C83–H136": 62}, "stiff_vibrations_per_cm": [1432, 1495, 2394, 2489], "bonded_neighbours_Å": {"C83": "H136 1.14, Si86 1.92, Si71 1.95, Si95 1.98, Si85 2.04", "Si85": "O109 1.58, H136 1.82, C73 1.84, C82 1.85, C83 2.04", "F133": "H134 1.02", "H134": "F133 1.02", "F135": "H110 1.20", "H136": "C83 1.14, Si85 1.82"}, "bader_charges_e": {"C83": -2.4, "Si85": 2.9, "F133": -0.8, "H134": 0.76, "F135": -0.77, "H136": 0.23}, "gap_eV": {"r²SCAN+rVV10": 2.76, "HSE06-D3(BJ)": 3.36}, "dipole_e_Å": -1.6, "other_bonds_since_the_reactants": "H110–F135 formed"}, {"state": "intermediate 3", "is": "a minimum", "energy_eV": 1.56, "lengths_Å": {"Si85–F133": 4.06, "F135–H134": 1.0, "C83–H136": 1.13, "F133–H134": 1.36, "F135–H136": 3.98, "Si85–C83": 2.03}, "other_bonds_since_the_reactants": "Si85–H136 formed"}, {"state": "intermediate 4", "is": "a minimum", "energy_eV": 1.72, "lengths_Å": {"Si85–F133": 3.86, "F135–H134": 1.03, "C83–H136": 1.11, "F133–H134": 1.3, "F135–H136": 4.95, "Si85–C83": 2.42}, "other_bonds_since_the_reactants": "Si85–H136 formed"}, {"state": "saddle 3", "is": "a saddle", "energy_eV": 2.21, "lengths_Å": {"Si85–F133": 2.52, "F135–H134": 0.96, "C83–H136": 1.09, "F133–H134": 1.5, "F135–H136": 4.86, "Si85–C83": 2.67}, "angles_deg": {"H134–F133–Si85": 106, "C83–Si85–F133": 146, "F133–H134–F135": 159, "H136–F135–H134": 72, "F135–H136–C83": 101, "Si85–C83–H136": 24}, "stiff_vibrations_per_cm": [3094, 3170, 3409], "bonded_neighbours_Å": {"C83": "H136 1.09, Si71 1.86, Si86 1.87, Si95 1.87", "Si85": "O109 1.59, H136 1.73, C73 1.84, C82 1.84", "F133": "none", "H134": "F135 0.96", "F135": "H134 0.96", "H136": "C83 1.09, Si85 1.73"}, "bader_charges_e": {"C83": -1.92, "Si85": 2.82, "F133": -0.79, "H134": 0.78, "F135": -0.8, "H136": -0.25}, "gap_eV": {"r²SCAN+rVV10": 2.71, "HSE06-D3(BJ)": 3.31}, "dipole_e_Å": -1.37}, {"state": "the path's end", "is": "a minimum", "energy_eV": 0.93, "lengths_Å": {"Si85–F133": 1.64, "F135–H134": 0.95, "C83–H136": 1.08, "F133–H134": 2.23, "F135–H136": 4.88, "Si85–C83": 2.8}, "stiff_vibrations_per_cm": [3007, 3156, 3501], "bonded_neighbours_Å": {"C83": "H136 1.08, Si86 1.85, Si71 1.86, Si95 1.86", "Si85": "F133 1.64, O109 1.64, H136 1.82, C73 1.88, C82 1.89", "F133": "Si85 1.64", "H134": "F135 0.95", "F135": "H134 0.95", "H136": "C83 1.08, Si85 1.82"}, "bader_charges_e": {"C83": -1.99, "Si85": 2.95, "F133": -0.88, "H134": 0.76, "F135": -0.79, "H136": -0.17}, "gap_eV": {"r²SCAN+rVV10": 2.73, "HSE06-D3(BJ)": 3.34}, "dipole_e_Å": -1.16, "other_bonds_since_the_reactants": "Si85–H136 formed"}, {"state": "the surface after the step", "is": "a minimum", "lengths_Å": {"Si85–F133": 1.65, "C83–H136": 1.08, "Si85–C83": 2.84}, "stiff_vibrations_per_cm": [3138, 3182], "bonded_neighbours_Å": {"C83": "H136 1.08, Si86 1.85, Si71 1.85, Si95 1.86", "Si85": "O109 1.62, F133 1.65, H136 1.86, C82 1.89, C73 1.89", "F133": "Si85 1.65", "H136": "C83 1.08, Si85 1.86"}, "bader_charges_e": {"C83": -2.0, "Si85": 2.96, "F133": -0.87, "H136": -0.14}, "gap_eV": {"r²SCAN+rVV10": 2.73, "HSE06-D3(BJ)": 3.34}, "band_edges_from_the_vacuum_eV": {"r²SCAN+rVV10": {"highest_filled": -5.92, "lowest_empty": -3.19}, "HSE06-D3(BJ)": {"highest_filled": -6.43, "lowest_empty": -3.1}}, "dipole_e_Å": -0.93, "other_bonds_since_the_reactants": "Si85–H136 formed"}, {"state": "the leaving gas", "is": "a molecule of HF", "lengths_Å": {"F135–H134": 0.92}, "stiff_vibrations_per_cm": [4048], "bonded_neighbours_Å": {"H134": "F135 0.92", "F135": "H134 0.92"}, "bader_charges_e": {"H134": 0.75, "F135": -0.75}, "homo_lumo_gap_eV": {"r²SCAN+rVV10": 9.72, "HSE06-D3(BJ)": 10.73}}]}, "structures": {"about": "Positions in Å of the reacting groups and the atoms that hold them, with the vacuum along +z. The minima and saddles are r²SCAN+rVV10's. The slab is periodic in its plane, so two bonded atoms may be printed a cell apart.", "the path's start": "Si71 -3.55 6.15 12.78; C73 -0.88 4.61 14.67; C82 -3.56 3.08 14.65; C83 -3.55 6.14 14.71; Si85 -2.65 4.59 15.30; Si86 -2.67 7.70 15.27; Si95 -5.34 6.14 15.25; O109 -2.51 4.37 16.91; H110 -2.92 4.89 17.64; F133 -0.51 4.71 18.91; H134 -0.42 5.32 18.18; F135 -3.81 5.66 18.77; H136 -4.44 5.92 18.09", "saddle 1": "Si71 -3.55 6.14 12.79; C73 -0.85 4.61 14.64; C82 -3.56 3.05 14.62; C83 -3.54 6.12 15.01; Si85 -2.58 4.46 15.30; Si86 -2.62 7.81 15.32; Si95 -5.46 6.16 15.32; O109 -2.34 4.07 16.87; H110 -2.72 4.70 17.53; F133 -0.48 4.74 18.92; H134 -0.34 5.34 18.19; F135 -3.48 5.98 17.74; H136 -3.52 6.06 16.28", "saddle 2": "Si71 -3.56 6.13 12.77; C73 -0.85 4.61 14.65; C82 -3.56 3.07 14.63; C83 -3.55 6.19 14.71; Si85 -2.57 4.49 15.27; Si86 -2.63 7.77 15.29; Si95 -5.45 6.17 15.25; O109 -2.75 4.51 16.84; H110 -2.39 5.01 17.78; F133 -1.38 3.12 18.90; H134 -1.62 4.11 19.01; F135 -2.02 5.37 18.86; H136 -3.63 5.88 15.80", "saddle 3": "Si71 -3.59 6.22 12.68; C73 -0.85 4.54 14.79; C82 -3.51 3.01 14.79; C83 -3.66 6.33 14.54; Si85 -2.44 4.23 15.66; Si86 -2.64 7.72 15.27; Si95 -5.38 6.19 15.26; O109 -3.01 5.03 16.91; H110 -2.46 5.32 17.67; F133 -1.73 3.11 17.80; H134 -1.78 4.18 18.85; F135 -1.87 5.06 19.24; H136 -3.19 5.34 14.57", "the path's end": "Si71 -3.58 6.21 12.69; C73 -0.86 4.55 14.78; C82 -3.52 3.02 14.80; C83 -3.65 6.33 14.54; Si85 -2.39 4.16 15.79; Si86 -2.65 7.74 15.20; Si95 -5.37 6.18 15.25; O109 -2.84 5.13 17.04; H110 -2.77 6.12 17.03; F133 -1.85 3.07 16.88; H134 -1.77 4.71 18.39; F135 -1.15 4.35 19.01; H136 -3.12 5.39 14.67"}, "run_times": ["search for the step's paths with the learned potential PET-MAD and D3(BJ) (136 atoms): 10,235 s on 16 vCPUs (Intel Xeon).", "starts for a second search with the learned potential PET-MAD and D3(BJ) (136 atoms): 592 s on 8 vCPUs (AMD EPYC).", "searches for saddles and their ends with a learned potential, and not DFT (136 atoms): 149 s on one shared H100.", "search for the lowest product with the learned potential PET-MAD and D3(BJ), 2 runs (134 to 136 atoms): 654 to 655 s each on 16 vCPUs (AMD EPYC).", "first guesses at the step's saddles with the learned potential PET-MAD and D3(BJ) (134 atoms): 401 s on 16 vCPUs (AMD EPYC).", "relaxations with a learned potential, and not DFT (134 atoms): 68 s on one shared H100.", "checks of the proposed structures with the learned potential PET-MAD and D3(BJ) (134 atoms): 23 s on 8 vCPUs (AMD EPYC).", "search for adsorbed complexes with the learned potential PET-MAD and D3(BJ), 2 runs (136 atoms): 1,047 to 1,059 s each on 16 vCPUs (AMD EPYC).", "single points of a molecule or a capped cluster in HSE06-D3(BJ), ωB97M-V, r²SCAN+rVV10, in a triple-zeta basis, in PySCF, 7 runs (39 to 43 atoms): 347 to 728 s each on 16 vCPUs (AMD EPYC, Intel Xeon).", "single points of a molecule or a capped cluster in HSE06-D3(BJ), ωB97M-V, r²SCAN+rVV10, in a triple-zeta basis, in PySCF, 2 runs (2 atoms): 8 to 10 s each on 8 vCPUs (AMD EPYC)."]}